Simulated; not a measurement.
{"formula": "Ca3Ga4O9", "space_group": "Cmm2", "property": "surface energy and band edges", "of": {"face": "(0 1 0)", "termination": "half a plane of O, with Ga at 0.21 Å beneath it as cut"}, "method": {"name": "r²SCAN on a slab", "program": "dft"}, "notes": ["The cut leaves half of one plane on each side, and a face that ends in a whole plane can have very different values.", "The cut breaks 13.1 Ca–O (2.31 to 2.39 Å) and 5.3 Ga–O (1.90 to 1.94 Å) bonds per nm², for the two new faces together.", "The slab is bare and stoichiometric. A learned potential (PET-OMat) chose its cut and starting positions, from which r²SCAN relaxed it, with its middle held.", "The remaining notes are on the crystal's structure and ground state.", "The gap in r²SCAN is typically 20 to 30% too narrow, by our tests."], "caution": "Some of these results are doubtful; see the notes after them.", "structure": {"cell": {"a": 14.347, "b": 16.776, "c": 5.308}, "sites": [["Ca", "2a", 0, 0, 0], ["Ca", "4d", 0.2401, 0, 0.0519], ["Ca", "4e", 0, 0.4022, 0.0957], ["Ca", "8f", 0.1295, 0.2097, 0.0382], ["Ga", "4d", 0.3878, 0, 0.612], ["Ga", "4e", 0, 0.2624, 0.5321], ["Ga", "8f", 0.1088, 0.0941, 0.5149], ["Ga", "8f", 0.2005, 0.3346, 0.565], ["O", "2b", 0, 0.5, 0.7801], ["O", "4c", 0.25, 0.25, 0.7611], ["O", "4d", 0.1021, 0, 0.343], ["O", "4d", 0.3914, 0, 0.2727], ["O", "4e", 0, 0.1543, 0.4039], ["O", "4e", 0, 0.2718, 0.8691], ["O", "8f", 0.1006, 0.3048, 0.3646], ["O", "8f", 0.1133, 0.0899, 0.8506], ["O", "8f", 0.1697, 0.4149, 0.7782], ["O", "8f", 0.207, 0.1393, 0.3413]], "relaxed_in": "r²SCAN", "starting_structure": "a measured one from the Crystallography Open Database", "slab": {"atoms": 144, "thickness_A": 25.2, "surface_cell": {"a": 5.31, "b": 14.35, "gamma": 90.0}}}, "values": {"surface_energy_J_per_m2": null, "ionisation_energy_eV": null, "electron_affinity_eV": null}, "ground_state": {"method": "r²SCAN", "program": "dft", "energy_above_hull_meV_per_atom": 0, "magnetic_order": "none"}, "notes_on_the_results": {"notes": ["More than 3.5 Å below the face, neighbouring atoms move 0.9 Å against each other as the slab relaxes, so it may no longer be a piece of this crystal. So its figures are unreliable, and none is given as a value."], "on_the_method": {"known_error": "None applies, since it gives no value."}}, "run_times": {"this_property": ["The learned potential PET-OMat, first guess at the structure, which DFT may not use (48 atoms): 12 s on 4 vCPUs (AMD EPYC).", "The learned potential PET-OMat, screening and relaxations of candidate slabs, 5 runs: from 2.0 min (at most 128 atoms, 1 face) to 13 min (at most 200 atoms, 8 faces) on 16 vCPUs, summing to 26 min.", "r²SCAN single point, 5 runs (cell with vacuum): from 9.7 min (240 atoms, 4 k-points) to 68 min (240 atoms, 20 k-points) on 32 vCPUs, summing to 2.9 h.", "r²SCAN single point, 15 runs: from 23 s (48 atoms, 28 k-points) to 19 min (144 atoms, 8 k-points, cell with vacuum) on 16 vCPUs, summing to 70 min.", "r²SCAN single point, 2 runs (48 atoms, 24 k-points): 39 to 40 s each on 4 vCPUs (AMD EPYC).", "r²SCAN relaxation in a fixed cell, 4 runs (cell with vacuum): from 4.7 min (96 atoms, 4 k-points, 7 steps) to 2.6 h (144 atoms, 8 k-points, 17 steps) on 16 vCPUs, summing to 4.4 h.", "r²SCAN single point with band energies, 2 runs (cell with vacuum): 27 min (144 atoms, 8 k-points, bands at 22 k-points) and 34 min (192 atoms, 4 k-points, bands at 12 k-points) on 16 vCPUs (AMD EPYC).", "r²SCAN single point with band energies (48 atoms, 12 k-points, bands at 1 k-point): 27 s on 4 vCPUs (AMD EPYC).", "HSE06 single point with band energies (48 atoms, 12 k-points, bands at 1 k-point): 2.5 min on 32 vCPUs (AMD EPYC).", "HSE06 single point (96 atoms, 4 k-points, cell with vacuum): 75 min on 32 vCPUs (AMD EPYC).", "Together these used 247 vCPU-hours.", "These runs were for 7 cuts of its faces together."]}}